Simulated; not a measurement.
{"formula": "La3ScIn2", "space_group": "Cmmm", "property": "orbital make-up of the electronic states", "method": {"name": "r²SCAN, with Löwdin's projections of the states", "program": "our DFT code", "known_error": "In our tests on 61 crystals, our DFT code and VASP agreed within 0.05 eV on a centre and 1 point on a share nine times in ten, but another choice of orbitals often changes a share by 10 to 60% of itself, and typically moves a centre by 0.1 eV, or by 0.3 for an early metal's d and 0.7 for a metal's p."}, "notes": ["Our DFT code projects the states on free atoms' orbitals, made orthogonal by Löwdin's method, and our own script averages over energy, so counts and shares are approximate.", "A shell's centre is the mean energy of the middle 80% of its filled states, over all its element's atoms, and its marks are the means around their 10% and 90% points. Its count includes its share of the bonds, so a formally empty shell has one too.", "Energies are from the Fermi level, and states are counted down to −12 eV, or −17 for La 5d, Sc 3d, In 5s and In 5p. A shell may have gaps between its marks, so its centre is a mean and needn't be a level. Weight in a distant band can pull a mark far out, and the centre too.", "Densities of states are of both spins, and are converged to about 5%, except beside narrow peaks and in dips. Those at the Fermi level are averaged over about 0.1 eV, so beside a steep edge they take in its tail.", "The rest of the states lies in shells that aren't named, such as most elements' outer s, or in no orbital, as between the atoms. Most metals' empty p shells aren't projected on, so their neighbours' counts and shares take in part of that weight.", "The d shells of La and Sc are wide enough to take in part of the neighbours' states, so their weight in the filled states and at the Fermi level can be too high.", "The f shell of La is empty in the free atom, so its count is mixed in from other states, and its weight in the filled states and at the Fermi level depends much on the projection.", "These states are calculated without spin–orbit coupling, which would split In 5p."], "caution": "The crystal's structure or ground state is in some doubt; see the notes after the results.", "structure": {"cell": {"a": 5.04, "b": 15.984, "c": 4.58}, "sites": [["La", "2a", 0, 0, 0], ["La", "4i", 0, 0.3199, 0], ["Sc", "2c", 0.5, 0, 0.5], ["In", "4j", 0, 0.1462, 0.5]], "relaxed_in": "r²SCAN", "starting_structure": "a calculated one from the Alexandria database"}, "values": {"filled_shells": {"La 5d": {"electrons_per_atom": 2.3, "centre_eV": -1.34, "lower_mark_eV": -4.3, "upper_mark_eV": -0.2}, "La 4f": {"electrons_per_atom": 0.1, "centre_eV": -0.72, "lower_mark_eV": -2.5, "upper_mark_eV": -0.1}, "Sc 3d": {"electrons_per_atom": 1.6, "centre_eV": -0.75, "lower_mark_eV": -2.6, "upper_mark_eV": -0.1}, "In 5s": {"electrons_per_atom": 1.2, "centre_eV": -5.21, "lower_mark_eV": -5.8, "upper_mark_eV": -4.2}, "In 5p": {"electrons_per_atom": 2.2, "centre_eV": -1.26, "lower_mark_eV": -2.5, "upper_mark_eV": -0.3}}, "states_at_the_fermi_level_per_eV_per_atom": 0.89, "mean_states_per_eV_per_atom_in_ranges_from_the_fermi_level": {"−1.5 to 0 eV": 1.04, "−0.3 to 0 eV": 1.05, "0 to 0.3 eV": 0.81, "0 to 1.5 eV": 1.19}, "shares_at_the_fermi_level_percent": {"La 5d": 46, "Sc 3d": 24, "In 5p": 16, "La 4f": 6, "In 5s": 1, "the rest": 7}, "states_at_the_fermi_level_per_eV_per_atom_of_its_element": {"La 5d": 0.83, "La 4f": 0.1, "Sc 3d": 1.28, "In 5s": 0.019, "In 5p": 0.44}}, "ground_state": {"method": "r²SCAN", "program": "our DFT code", "energy_above_hull_meV_per_atom": 71, "magnetic_order": "antiferromagnetic"}, "notes_on_the_results": {"notes": ["Within 1.5 eV of the Fermi level the density of states, per eV and atom and averaged over about 0.1 eV, is highest (1.68) at the upper end of that range. Within 1.5 eV of the Fermi level it is lowest (0.71) at −1.45 eV.", "The remaining notes are on the crystal's structure and ground state.", "DFT often gives a metal weak moments that the real one lacks, so this one's may not be real."]}, "run_times": {"this_property": ["Our DFT code, r²SCAN single point with density of states (12 atoms, 256 k-points, 1,372-point k-mesh for the density of states, spin-polarised): 1.9 min on 16 vCPUs (AMD EPYC)."]}}